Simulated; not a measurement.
{"formula": "Ag2CdSnS4", "space_group": "Pmn2_1", "property": "orbital make-up of the electronic states", "method": {"name": "r²SCAN+rVV10, with Löwdin's projections of the states", "program": "our DFT code", "known_error": "In our tests on 61 crystals, our DFT code and VASP agreed within 0.05 eV on a centre and 1 point on a share nine times in ten, but another choice of orbitals often changes a share by 10 to 60% of itself, and typically moves a centre by 0.1 eV, or by 0.3 for an early metal's d and 0.7 for a metal's p."}, "notes": ["Our DFT code projects the states on free atoms' orbitals, made orthogonal by Löwdin's method, and our own script averages over energy, so counts and shares are approximate.", "A shell's centre is the mean energy of the middle 80% of its filled states, over all its element's atoms, and its marks are the means around their 10% and 90% points. Its count includes its share of the bonds, so a formally empty shell has one too.", "In our tests against measurement (in arXiv:1505.05245 and arXiv:2007.11150), r²SCAN put the d states of Zn and Cd 1.6 to 3.2 eV too high.", "Energies are from the valence-band top, and states are counted down to −12 eV, or −17 for Cd 4d, Sn 5s, Sn 5p and S 3p. A shell may have gaps between its marks, so its centre is a mean and needn't be a level. Weight in a distant band can pull a mark far out, and the centre too.", "The shares of the highest filled and the lowest empty state are means over any states that are degenerate with them. Those within 0.3 eV can differ, since a flatter band nearby can outweigh that state.", "These states are calculated without spin–orbit coupling, which would split Sn 5p.", "The remaining notes are on the crystal's structure and ground state.", "r²SCAN+rVV10 puts Cu's and Ag's filled d levels too high, so such a compound's gap is typically 0.6 to 1.1 eV too narrow, and can close."], "caution": "Some of these results are doubtful; see the notes after them.", "values": {"filled_shells": {"Ag 4d": {"electrons_per_atom": 9.8, "centre_eV": -3.05, "lower_mark_eV": -4.4, "upper_mark_eV": -1.2}, "Cd 4d": {"electrons_per_atom": 10.0, "centre_eV": -8.36, "lower_mark_eV": -8.6, "upper_mark_eV": -7.9}, "Sn 5s": {"electrons_per_atom": 1.2, "centre_eV": -8.94, "lower_mark_eV": -13.9, "upper_mark_eV": -5.7}, "Sn 5p": {"electrons_per_atom": 2.0, "centre_eV": null, "lower_mark_eV": null, "upper_mark_eV": -2.0}, "S 3p": {"electrons_per_atom": 4.9, "centre_eV": -3.06, "lower_mark_eV": -5.5, "upper_mark_eV": -0.7}}, "shares_within_0.3_eV_of_the_valence_band_top_percent": {"S 3p": 67, "Ag 4d": 29, "Cd 4d": 1, "Sn 5p": 1, "the rest": 2}, "shares_within_0.3_eV_of_the_conduction_band_bottom_percent": {"S 3p": 22, "Sn 5s": 17, "Ag 4d": 2, "the rest": 58}, "shares_of_the_highest_filled_state_percent": {"S 3p": 70, "Ag 4d": 28, "Cd 4d": 1, "the rest": 1}, "shares_of_the_lowest_empty_state_percent": {"Sn 5s": 17, "S 3p": 13, "Ag 4d": 1, "the rest": 68}}, "structure": {"cell": {"a": 7.993, "b": 7.169, "c": 6.752}, "sites": [["Ag", "4b", 0.2461, 0.1727, 0], ["Cd", "2a", 0, 0.3463, 0.4821], ["Sn", "2a", 0, 0.6691, 0.9857], ["S", "2a", 0, 0.3555, 0.8596], ["S", "2a", 0, 0.6725, 0.3424], ["S", "4b", 0.2433, 0.838, 0.8715]], "relaxed_in": "r²SCAN+rVV10", "starting_structure": "a calculated one from the Open Quantum Materials Database"}, "ground_state": {"method": "r²SCAN+rVV10", "program": "our DFT code", "energy_above_hull_meV_per_atom": 8, "magnetic_order": "none"}, "notes_on_the_results": {"notes": ["Part of Sn 5p lies far down, among the s bands, which pull its lower mark down to −13.1 eV, and can pull its centre too, which comes out at −6.29 eV, so neither is given as a value.", "At the conduction-band bottom the band is so light that few k-points lie near it, so the shares within 0.3 eV of it may be off by 10 points.", "The rest of the states lies in shells that aren't named, such as most elements' outer s, or in no orbital, as between the atoms. At the conduction-band bottom it is so large that the named shells are a poor description. Most metals' empty p shells aren't projected on, so their neighbours' counts and shares take in part of that weight."]}, "run_times": {"this_property": ["Our DFT code, r²SCAN+rVV10 single point with density of states (16 atoms, 80 k-points, 448-point k-mesh for the density of states): 56 s on 16 vCPUs (AMD EPYC)."]}}